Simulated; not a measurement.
{"formula": "Sr2Zn3InGe4", "space_group": "P-4m2", "property": "orbital make-up of the electronic states", "method": {"name": "r²SCAN, with Löwdin's projections of the states", "program": "our DFT code", "known_error": "In our tests on 61 crystals, our DFT code and VASP agreed within 0.05 eV on a centre and 1 point on a share nine times in ten, but another choice of orbitals often changes a share by 10 to 60% of itself, and typically moves a centre by 0.1 eV, or by 0.3 for an early metal's d and 0.7 for a metal's p."}, "notes": ["Our DFT code projects the states on free atoms' orbitals, made orthogonal by Löwdin's method, and our own script averages over energy, so counts and shares are approximate.", "A shell's centre is the mean energy of the middle 80% of its filled states, over all its element's atoms, and its marks are the means around their 10% and 90% points. Its count includes its share of the bonds, so a formally empty shell has one too.", "In our tests against measurement (in arXiv:1505.05245 and arXiv:2007.11150), r²SCAN put the d states of Zn and Cd 1.6 to 3.2 eV too high.", "Energies are from the Fermi level, and states are counted down to −17 eV. A shell may have gaps between its marks, so its centre is a mean and needn't be a level. Weight in a distant band can pull a mark far out, and the centre too.", "Densities of states are of both spins, and are converged to about 5%, except beside narrow peaks and in dips. Those at the Fermi level are averaged over about 0.1 eV, so beside a steep edge they take in its tail.", "The rest of the states lies in shells that aren't named, such as most elements' outer s, or in no orbital, as between the atoms. Most metals' empty p shells aren't projected on, so their neighbours' counts and shares take in part of that weight.", "The empty d shell of Sr is projected on for the shares, and not for the counts.", "The d shell of Sr is wide enough to take in part of the neighbours' states, so its weight at the Fermi level can be too high.", "These states are calculated without spin–orbit coupling, which would split In 5p."], "structure": {"cell": {"a": 4.498, "c": 10.661}, "sites": [["Sr", "2g", 0, 0.5, 0.2646], ["Zn", "1a", 0, 0, 0], ["Zn", "2g", 0, 0.5, 0.6217], ["In", "1b", 0.5, 0.5, 0], ["Ge", "1c", 0.5, 0.5, 0.5], ["Ge", "1d", 0, 0, 0.5], ["Ge", "2g", 0, 0.5, 0.8554]], "relaxed_in": "r²SCAN", "starting_structure": "a calculated one from the Alexandria database"}, "values": {"filled_shells": {"Zn 3d": {"electrons_per_atom": 10.0, "centre_eV": -7.83, "lower_mark_eV": -8.1, "upper_mark_eV": -7.5}, "In 5s": {"electrons_per_atom": 1.1, "centre_eV": -6.67, "lower_mark_eV": -10.6, "upper_mark_eV": -2.3}, "In 5p": {"electrons_per_atom": 2.2, "centre_eV": -4.76, "lower_mark_eV": -9.7, "upper_mark_eV": -1.6}, "Ge 4s": {"electrons_per_atom": 1.6, "centre_eV": -8.6, "lower_mark_eV": -10.8, "upper_mark_eV": -3.5}, "Ge 4p": {"electrons_per_atom": 3.6, "centre_eV": -2.97, "lower_mark_eV": -6.7, "upper_mark_eV": -0.8}}, "states_at_the_fermi_level_per_eV_per_atom": 0.17, "mean_states_per_eV_per_atom_in_ranges_from_the_fermi_level": {"−1.5 to 0 eV": 0.3, "−0.3 to 0 eV": 0.21, "0 to 0.3 eV": 0.11, "0 to 1.5 eV": 0.33}, "shares_at_the_fermi_level_percent": {"Ge 4p": 51, "Sr 4d": 13, "Ge 4s": 7, "In 5s": 6, "In 5p": 5, "Zn 3d": 1, "the rest": 16}, "states_at_the_fermi_level_per_eV_per_atom_of_its_element": {"Sr 4d": 0.12, "Zn 3d": 0.008, "In 5s": 0.1, "In 5p": 0.081, "Ge 4s": 0.032, "Ge 4p": 0.22}}, "ground_state": {"method": "r²SCAN", "program": "our DFT code", "energy_above_hull_meV_per_atom": 36, "magnetic_order": "none"}, "notes_on_the_results": {"notes": ["Within 1.5 eV of the Fermi level the density of states, per eV and atom and averaged over about 0.1 eV, is highest (0.61) at +1.25 eV. Within 1.5 eV of the Fermi level it is lowest (0.090) at +0.20 eV."]}, "run_times": {"this_property": ["Our DFT code, r²SCAN single point with density of states, 2 runs (10 atoms, 256 k-points, 1,575-point k-mesh for the density of states): 29 to 32 s each on 16 vCPUs (AMD EPYC).", "Of these, the runs added for the analysis of the shells (methods run: r²SCAN) used 7.7 vCPU-minutes.", "Of these, the runs added for the analysis of the Fermi level (methods run: r²SCAN) used 8.5 vCPU-minutes.", "A calculation may also rest on runs that weren't added for it."]}}